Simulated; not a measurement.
{"formula": "SrInAsO", "space_group": "P6_3mc", "property": "piezoelectric response", "method": {"name": "r²SCAN, from the Berry phases and stresses of strained cells, the Born charges and the vibrations at Γ, at 0 K", "program": "dft", "known_error": "In our tests of r²SCAN on three crystals like wurtzite, d₃₃ was 2 to 20% from the measured one, and a soft crystal's coefficients, or those whose electrons' and atoms' parts largely cancel, can be much further off."}, "notes": ["The coefficients are the independent ones of one domain, in Voigt's notation, with x along a and y in the plane of a and b. e is for a held strain, and d for a free crystal. Both change sign in the inverted crystal.", "The remaining notes are on the crystal's structure and ground state.", "The gap of an oxide of Zn, Cd, In or tetravalent Sn in r²SCAN is often half the real one."], "structure": {"cell": {"a": 4.184, "c": 12.24}, "sites": [["Sr", "2b", "1/3", "2/3", 0], ["In", "2a", 0, 0, 0.224], ["As", "2b", "1/3", "2/3", 0.3059], ["O", "2a", 0, 0, 0.0539]], "relaxed_in": "r²SCAN", "starting_structure": "a guess, made by putting other elements into another crystal's structure, and relaxing or resizing it with learned potentials"}, "values": {"largest_longitudinal_e_C_per_m2": 0.51, "largest_longitudinal_d_pC_per_N": 6.8, "largest_shear_d_pC_per_N": 15.9, "size_of_hydrostatic_d_pC_per_N": 2.7, "largest_longitudinal_g_mV_m_per_N": 55.6, "largest_thickness_coupling_k2_percent": 2.2, "largest_shear_thickness_coupling_k2_percent": 5.7, "largest_clamped_film_e31f_C_per_m2": 0.51, "largest_harvesting_figure_GPa": 2.5, "e_C_per_m2": {"e15": 0.46, "e31": 0.45, "e33": -0.13}, "d_pC_per_N": {"d15": 15.9, "d31": 3.9, "d33": -5.1}, "elastic_constants_GPa": {"C11": 114, "C12": 44.8, "C13": 33.9, "C33": 77.2, "C44": 29.0}}, "ground_state": {"method": "r²SCAN", "program": "dft", "energy_above_hull_meV_per_atom": 1, "magnetic_order": "none"}, "notes_on_the_results": {"notes": ["The longitudinal e is largest in size along any direction 57° from c, at +0.51 C/m². Of that, −0.13 comes from the electrons with the atoms held, and +0.64 from the atoms' shifts, to which the vibration at 208 cm⁻¹ (61% As and 38% In, by kinetic energy) gives +0.36.", "A plate's most nearly longitudinal thickness vibration has a coupling k² of up to 2.2%, with the plate's normal along any direction 52° from c. Along it, the static permittivity with the cell held is 12.9, and the stiffness against stretching is 98 GPa. A shear thickness vibration's k² is up to 5.7%, with the normal along any direction normal to c. Its motion is along (x, y, z) = (0.00, 0.00, 1.00) if the normal lies along x, with an e of 0.46 C/m² in size and a stiffness at zero field of 29.0 GPa. The static permittivity along that normal is 13.7.", "In a film that its substrate holds in the plane, the transverse coefficient e₃₁,f, which is the charge on its faces for a stretch in the plane, is up to 0.51 C/m² in size, with the film's normal along c. With that normal, e₃₁,f is +0.51 C/m² for any stretch in the plane. Of the +0.51, −0.34 comes from the electrons with the atoms held, and +0.85 from the atoms' shifts, to which the vibration at 121 cm⁻¹ (64% Sr and 30% As, by kinetic energy) gives +0.42. The harvesting figure e₃₁,f²/ε is up to 2.5 GPa, with the normal along c, where the film's relative permittivity is 11.6.", "In size, the largest longitudinal d is 6.8 pC/N, along any direction 59° from c. The largest voltage coefficient g of a plate with electrodes on its faces, which is d over the free crystal's permittivity, both along its normal, is 55.6 mV m/N, along any direction 58° from c. The largest shear coefficient of any cut is 15.9 pC/N in size, with the field along any direction normal to c, and the shear in a plane that contains the field. The hydrostatic coefficient, which is the polarisation that an equal pressure on all sides gives, is 2.7 pC/N in size. For a field along the polar axis, in whichever sense gives the larger result, the least of the three principal strain coefficients is −3.9 pC/N."]}, "run_times": {"this_property": ["r²SCAN DFPT Γ-point phonons, permittivity and Born charges with their ground state (8 atoms, 192 k-points, 845-point k-mesh for the density and further k-points of its own for the field's response): 1.7 min on 16 vCPUs (Intel Xeon).", "r²SCAN single point with Berry-phase polarisation, 5 runs (8 atoms, 192 k-points): 10 to 21 s each on 4 vCPUs (AMD EPYC), summing to 71 s.", "Together these used 32 vCPU-minutes."]}}